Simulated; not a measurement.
{"formula": "YOF", "space_group": "P2_1/c", "property": "surface energy and band edges", "of": {"face": "(1 1 -1)", "termination": "F, with O at 0.37 Å beneath it as cut"}, "method": {"name": "r²SCAN on a slab, with HSE06 for the band edges that are marked so", "program": "dft", "known_error": "In our tests on ten faces, ionisation energies were on average 0.4 eV off in HSE06 and 0.8 in r²SCAN, and up to 1.1 and 1.7 too low (MgO), and seven faces' affinities 0.3 and 0.4 eV off on average, and up to 0.9 and 1.2; the surface energy is untested."}, "notes": ["The band edges are the crystal's own, and leave out the face's states in the gap.", "The cut breaks 7.9 Y–O (2.25 Å) and 4.0 Y–F (2.35 Å) bonds per nm², for the two new faces together.", "The slab is bare and stoichiometric. A learned potential (PET-OMat) chose its cut and starting positions, from which r²SCAN relaxed it, with its middle held. A reconstruction may have been missed.", "The remaining notes are on the crystal's structure and ground state.", "The gap in r²SCAN is typically 20 to 30% too narrow, by our tests."], "caution": "Some of these results are doubtful; see the notes after them.", "values": {"surface_energy_J_per_m2": 0.86, "ionisation_energy_eV": 6.56, "electron_affinity_eV": 0.95, "ionisation_energy_hse06_eV": 7.3, "electron_affinity_hse06_eV": 0.64, "gap_at_face_eV": 5.08, "filled_surface_states_above_valence_top_eV": 0.18, "empty_surface_states_below_conduction_bottom_eV": 0.35, "tensile_surface_stress_averaged_over_directions_N_per_m": 1.8, "outer_atoms_move_out_from_slab_middle_A": {"F": -0.12}}, "structure": {"cell": {"a": 5.607, "b": 5.502, "c": 5.596, "beta": 99.7}, "sites": [["Y", "4e", 0.1953, 0.0245, 0.2863], ["O", "4e", 0.036, 0.7478, 0.51], ["F", "4e", 0.4468, 0.1868, 0.6422]], "relaxed_in": "r²SCAN", "starting_structure": "a calculated one from the Alexandria database", "slab": {"atoms": 72, "thickness_A": 20.3, "surface_cell": {"a": 7.22, "b": 7.85, "gamma": 117.3}}}, "ground_state": {"method": "r²SCAN", "program": "dft", "energy_above_hull_meV_per_atom": 6, "magnetic_order": "none"}, "notes_on_the_results": {"notes": ["The lowest of the face's empty states lies only 1.30 eV under the vacuum level, and so may reach well outside the face.", "The remaining notes are on the crystal's structure and ground state.", "The crystal lies 6 meV per atom above another structure of this formula, a measured one (COD 2106385) in space group R-3m."]}, "run_times": {"this_property": ["The learned potential PET-OMat, first guess at the structure, which DFT may not use (12 atoms): 10 s on 4 vCPUs (AMD EPYC).", "The learned potential PET-OMat, screening and relaxations of candidate slabs, 3 runs (at most 128 atoms): from 53 s (1 face) to 4.8 min (14 faces) on 16 vCPUs, summing to 6.7 min.", "r²SCAN relaxation in a fixed cell, 6 runs (9 k-points, cell with vacuum): from 9 s (36 atoms, 4 steps) to 38 s (72 atoms, 4 steps) on 16 vCPUs (AMD EPYC), summing to 2.2 min.", "r²SCAN single point, 5 runs: from 9 s (12 atoms, 72 k-points) to 24 s (24 atoms, 16 k-points, cell with vacuum) on 4 vCPUs (AMD EPYC), summing to 66 s.", "r²SCAN single point, 7 runs (cell with vacuum): from 12 s (48 atoms, 4 k-points) to 29 s (72 atoms, 9 k-points) on 16 vCPUs (AMD EPYC), summing to 2.0 min.", "r²SCAN single point with band energies, 3 runs (cell with vacuum): from 32 s (36 atoms, 16 k-points, bands at 28 k-points) to 51 s (72 atoms, 9 k-points, bands at 20 k-points) on 16 vCPUs (AMD EPYC), summing to 2.2 min.", "r²SCAN single point with band energies (12 atoms, 36 k-points, bands at 1 k-point): 7 s on 4 vCPUs (AMD EPYC).", "HSE06 single point with band energies (12 atoms, 36 k-points, bands at 5 k-points): 20 s on 16 vCPUs (AMD EPYC).", "HSE06 single point, 3 runs (cell with vacuum): from 2.3 min (24 atoms, 9 k-points) to 12 min (48 atoms, 4 k-points) on 16 vCPUs (AMD EPYC), summing to 25 min.", "Together these used 10 vCPU-hours.", "These runs were for 3 cuts of its faces together."]}}